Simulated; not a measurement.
{"formula": "Ca3Pt9GeB2", "space_group": "P-3m1", "property": "orbital make-up of the electronic states", "method": {"name": "r²SCAN, with Löwdin's projections of the states", "program": "our DFT code", "known_error": "In our tests on 61 crystals, our DFT code and VASP agreed within 0.05 eV on a centre and 1 point on a share nine times in ten, but another choice of orbitals often changes a share by 10 to 60% of itself, and typically moves a centre by 0.1 eV, or by 0.3 for an early metal's d and 0.7 for a metal's p."}, "notes": ["Our DFT code projects the states on free atoms' orbitals, made orthogonal by Löwdin's method, and our own script averages over energy, so counts and shares are approximate.", "A shell's centre is the mean energy of the middle 80% of its filled states, over all its element's atoms, and its marks are the means around their 10% and 90% points. Its count includes its share of the bonds, so a formally empty shell has one too.", "Energies are from the Fermi level, and states are counted down to −12 eV, or −17 for Ge 4s, Ge 4p and B 2p. A shell may have gaps between its marks, so its centre is a mean and needn't be a level. Weight in a distant band can pull a mark far out, and the centre too.", "Densities of states are of both spins, and are converged to about 5%, except beside narrow peaks and in dips. Those at the Fermi level are averaged over about 0.1 eV, so beside a steep edge they take in its tail.", "The rest of the states lies in shells that aren't named, such as most elements' outer s, or in no orbital, as between the atoms. Most metals' empty p shells aren't projected on, so their neighbours' counts and shares take in part of that weight.", "The empty d shell of Ca is projected on for the shares, and not for the counts.", "The d shell of Ca is wide enough to take in part of the neighbours' states, so its weight at the Fermi level can be too high.", "These states are calculated without spin–orbit coupling, which would split Pt 5d."], "values": {"filled_shells": {"Pt 5d": {"electrons_per_atom": 9.1, "centre_eV": -3.27, "lower_mark_eV": -5.7, "upper_mark_eV": -1.4}, "Ge 4s": {"electrons_per_atom": 1.4, "centre_eV": -9.77, "lower_mark_eV": -11.2, "upper_mark_eV": -4.3}, "Ge 4p": {"electrons_per_atom": 3.0, "centre_eV": -4.2, "lower_mark_eV": -7.0, "upper_mark_eV": -1.2}, "B 2p": {"electrons_per_atom": 2.7, "centre_eV": -5.18, "lower_mark_eV": -7.4, "upper_mark_eV": -1.0}}, "states_at_the_fermi_level_per_eV_per_atom": 0.26, "mean_states_per_eV_per_atom_in_ranges_from_the_fermi_level": {"−1.5 to 0 eV": 0.51, "−0.3 to 0 eV": 0.34, "0 to 0.3 eV": 0.23, "0 to 1.5 eV": 0.29}, "shares_at_the_fermi_level_percent": {"Pt 5d": 41, "B 2p": 13, "Ca 3d": 11, "Ge 4p": 5, "Ge 4s": 1, "the rest": 29}, "states_at_the_fermi_level_per_eV_per_atom_of_its_element": {"Ca 3d": 0.15, "Pt 5d": 0.18, "Ge 4s": 0.023, "Ge 4p": 0.2, "B 2p": 0.26}}, "structure": {"cell": {"a": 5.722, "c": 9.029}, "sites": [["Ca", "1a", 0, 0, 0], ["Ca", "2d", "1/3", "2/3", 0.3956], ["Pt", "3e", 0.5, 0, 0], ["Pt", "6i", 0.1626, 0.8374, 0.7137], ["Ge", "1b", 0, 0, 0.5], ["B", "2d", "1/3", "2/3", 0.8488]], "relaxed_in": "r²SCAN", "starting_structure": "a calculated one from the Alexandria database"}, "ground_state": {"method": "r²SCAN", "program": "our DFT code", "energy_above_hull_meV_per_atom": 78, "magnetic_order": "none"}, "notes_on_the_results": {"notes": ["Within 1.5 eV of the Fermi level the density of states, per eV and atom and averaged over about 0.1 eV, is highest (1.00) at the lower end of that range. Within 1.5 eV of the Fermi level it is lowest (0.16) at +0.50 eV."]}, "run_times": {"this_property": ["Our DFT code, r²SCAN single point with density of states, 2 runs (15 atoms, 196 k-points, 1,352-point k-mesh for the density of states): 29 to 52 s each on 16 vCPUs (Intel Xeon).", "Of these, the runs added for the analysis of the shells (methods run: r²SCAN) used 14 vCPU-minutes.", "Of these, the runs added for the analysis of the Fermi level (methods run: r²SCAN) used 7.7 vCPU-minutes.", "A calculation may also rest on runs that weren't added for it."]}}